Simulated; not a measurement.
{"formula": "ZnO", "space_group": "P6_3mc", "property": "a dopant's or impurity's charge states, levels and formation energy", "of": {"defect": "Ge on Zn's site"}, "series": ["Guests on Zn's site in ZnO (P6_3mc)", "Ge on Zn's site in different crystals"], "results": {"r²SCAN": {"method": {"name": "r²SCAN supercell at one k-point, searched from several starting structures in PBEsol, corrected for its size, and set against HSE06's band edges, with the energies of the states that are stable or nearly so from a larger supercell of 140 atoms", "program": "VASP 6.6.1 for the supercells and the alignment of the band edges, and our DFT code for the host's permittivities, gap in HSE06 and competing phases, with our own scripts for the search, the relaxations and the size correction", "known_error": "As it's run here, against 16 measured levels of s and p elements on a site (12 in Si or Ge), this method was 0.09 eV off on average, or 7% of the gap (34% at worst), where guessing mid-gap is 31% off. That passed our mark. It gave no value for 2 more. The tests of the method as it's run here weren't blind: the calculation, and our rules for which values count, were refined after results on those cases had been seen, though nothing was fitted to them. Formation energies were checked only for 8 interstitial 3d metals in Si, and were 0.43 eV (16%) from measured ones on average, and mostly too low.", "formation_energies": "They are VASP's, all lowered by 0.19 eV, which is our DFT code's difference from it on single points at a charge of +2, each with its own elements. That is because VASP's PAW files here are lighter."}, "values": {"host_band_gap_in_HSE06_eV": 2.54, "stable_charges": [2, 1, 0], "further_charges_may_be_stable": true, "transition_levels": [{"charges": "+2/+1", "rests_on": "a hydrogen-like model with r²SCAN's band mass", "above_valence_band_eV": 2.41, "below_conduction_band_eV": 0.13, "kind": "shallow donor"}, {"charges": "+1/0", "rests_on": "a hydrogen-like model with r²SCAN's band mass", "above_valence_band_eV": 2.51, "below_conduction_band_eV": 0.03, "kind": "shallow donor"}], "formation_energy_with_fermi_level_at_valence_band_top_eV": {"+2": -4.08, "+1": -1.67, "0": 0.84}, "formation_energy_with_fermi_level_in_mid_gap_eV": -1.54, "growth_for_these_energies": {"favours_the_defect": "most", "chemical_potentials_from_elements_at_0_K_eV": {"Ge": 0.0, "Zn": -0.42}, "in_equilibrium_with": ["elemental Ge", "solid Zn₂GeO₄ from Alexandria"]}}, "bader_charges": {"method": "Bader's partition of r²SCAN's density in our DFT code, on VASP's structures and spins, in units of e. They are usually much smaller than formal charges.", "by_the_cell's_charge": {"+2": {"guest": 2.43, "atom_that_it_replaces": 1.29, "nearest_neighbours": [{"element": "O", "count": 4, "mean_charge": -1.29, "in_the_perfect_crystal": -1.29}]}}}, "second_code": {"method": "Our DFT code repeated the stable states in r²SCAN as single points on VASP's structures and spins, with its own PAW files and its own energies of the elements. It then searched each for a lower electronic state, with the spin free and the atoms held. The structures, the band edges, any change in a larger supercell and any hydrogen-like estimate are taken from the first calculation, so those aren't checked.", "formation_energy_from_the_elements_in_mid_gap": {"dft_eV": -1.12, "difference_as_percent": -21.0}, "search_by_charge": {"+2": "It found no state more than 0.05 eV lower."}}}, "HSE06": {"method": {"name": "HSE06 supercell at one k-point, with the atoms relaxed from where r²SCAN left them after a search in PBEsol, and corrected for its size, with r²SCAN's changes of energy in a larger supercell of 140 atoms", "program": "Our DFT code, after the semilocal runs in VASP 6.6.1, with our own scripts for the search, the relaxations and the size correction", "known_error": "As it's run here, against 18 measured levels of s and p elements on a site (13 in Si or Ge), this method was 0.08 eV off on average, or 9% of the gap (36% at worst), and mostly too high, where guessing mid-gap is 32% off. That passed our mark. The tests of the method as it's run here weren't blind: the calculation, and our rules for which values count, were refined after results on those cases had been seen, though nothing was fitted to them."}, "values": {"host_band_gap_eV": 2.54, "stable_charges": [2, 1, 0], "further_charges_may_be_stable": true, "transition_levels": [{"charges": "+2/+1", "rests_on": "a hydrogen-like model with r²SCAN's band mass", "above_valence_band_eV": 2.41, "below_conduction_band_eV": 0.13, "kind": "shallow donor"}, {"charges": "+1/0", "rests_on": "a hydrogen-like model with r²SCAN's band mass", "above_valence_band_eV": 2.51, "below_conduction_band_eV": 0.03, "kind": "shallow donor"}]}}, "DD-RSH-CAM": {"method": {"name": "DD-RSH-CAM supercell at one k-point, with the atoms relaxed from where r²SCAN left them after a search in PBEsol, and corrected for its size, with r²SCAN's changes of energy in a larger supercell of 140 atoms", "program": "Our DFT code, after the semilocal runs in VASP 6.6.1, with our own scripts for the search, the relaxations and the size correction", "known_error": "As it's run here, against 16 measured levels of s and p elements on a site (13 in Si or Ge), this method was 0.10 eV off on average, or 10% of the gap (42% at worst), and mostly too high, where guessing mid-gap is 31% off. That passed our mark. It gave no value for 2 more. The tests of the method as it's run here weren't blind: the calculation, and our rules for which values count, were refined after results on those cases had been seen, though nothing was fitted to them."}, "values": {"host_band_gap_eV": 3.94, "stable_charges": [2, 1, 0], "further_charges_may_be_stable": true, "transition_levels": [{"charges": "+2/+1", "rests_on": "a hydrogen-like model with r²SCAN's band mass", "above_valence_band_eV": 3.81, "below_conduction_band_eV": 0.13, "kind": "shallow donor"}, {"charges": "+1/0", "rests_on": "a hydrogen-like model with r²SCAN's band mass", "above_valence_band_eV": 3.91, "below_conduction_band_eV": 0.03, "kind": "shallow donor"}]}}}, "formation_energy_from_the_elements_in_mid_gap": {"about": "The guest comes from its element at 0 K, and any atom that it replaces returns to its own, so no compound limits their chemical potentials. The Fermi level is in the middle of HSE06's gap, and each method has its own lowest charge there. The elements have r²SCAN's structures and magnetic orders in each method, but for weak moments and moves worth under 0.05 eV, and any change that r²SCAN found in a larger supercell is added in each. Unless it's noted otherwise, the r²SCAN and rev-vdW-DF2 values are VASP's, shifted by our DFT code's difference from it on single points in r²SCAN. The HSE06 value comes from the same code and supercells as its levels, with no dispersion forces. The rev-vdW-DF2 value comes from single points in VASP on r²SCAN's structures and spins, at each charge within 0.5 eV of the lowest in r²SCAN. HSE06's and rev-vdW-DF2's formation energies haven't been checked against measurements.", "r²SCAN": {"program": "VASP, shifted towards our DFT code", "charge": 2, "energy_eV": -1.12}, "HSE06": {"program": "our DFT code", "charge": 2, "energy_eV": -1.26, "by_charge_with_fermi_level_at_valence_band_top_eV": {"+2": -3.8}}, "rev-vdW-DF2": {"program": "VASP, shifted towards our DFT code", "charge": 2, "energy_eV": -1.12}, "agreement": {"on_the_sign": "they agree", "spread_eV": 0.14, "spread_as_percent_of_the_mean_size": 12}}, "explaining_quantities": {"about": "These are for the first supercell, and the charges that came out stable, except those whose energy is only an estimate. Each functional relaxes from the last one's structure, and stops once it's predicted to gain under 8 meV more (16 in r²SCAN, after its first step), so distances may be a few hundredths of an Å off its own minimum, or still the last one's. One k-point can split bonds that should be equal, by as much as 6% for a soft centre in a narrow gap, and so a splitting of that size doesn't show a real distortion. A guest's move off its site may be false too. Orbitals are Kohn–Sham ones at the supercell's one k-point, which misses the band edges, and count from that functional's own valence-band top with no correction for the cell's charge, so they aren't transition levels. The nearest atoms needn't all be bonded.", "host_band_edges_on_r²SCAN's_structure_with_the_mean_potentials_aligned": {"r²SCAN": {"valence_band_top_eV": 0.0, "conduction_band_bottom_eV": 1.23}, "HSE06": {"valence_band_top_eV": -0.91, "conduction_band_bottom_eV": 1.63}}, "host_static_permittivity_in_r²SCAN_principal_values": [8.8, 8.8, 9.7], "r²SCAN": {"moments_and_shares": "within VASP's atomic spheres", "nearest_atoms_of_the_replaced_atom_Å": {"O": [1.97, 1.97, 1.97, 1.98]}, "by_charge": {"+2": {"nearest_atoms_Å": {"O": [1.78, 1.79, 1.79, 1.79]}, "guest_off_its_site_Å": 0.01, "largest_move_of_a_host_atom_Å": 0.19, "the_cell's_moment_μB": 0, "highest_filled_orbital": {"eV": -0.18, "percent_on_the_guest": 0}, "lowest_empty_orbital": {"eV": 1.89, "percent_on_the_guest": 3}}}}, "HSE06": {"moments_and_shares": "Hirshfeld's and Voronoi's, in our DFT code", "nearest_atoms_of_the_replaced_atom_Å": {"O": [1.97, 1.97, 1.97, 1.98]}, "by_charge": {"+2": {"nearest_atoms_Å": {"O": [1.77, 1.77, 1.77, 1.77]}, "guest_off_its_site_Å": 0.01, "largest_move_of_a_host_atom_Å": 0.21, "the_cell's_moment_μB": 0, "highest_filled_orbital": {"eV": -0.21, "percent_on_the_guest": 0}, "lowest_empty_orbital": {"eV": 3.18, "percent_on_the_guest": 2}}}}, "DD-RSH-CAM": {"moments_and_shares": "Hirshfeld's and Voronoi's, in our DFT code", "nearest_atoms_of_the_replaced_atom_Å": {"O": [1.97, 1.97, 1.97, 1.98]}, "by_charge": {"+2": {"nearest_atoms_Å": {"O": [1.76, 1.76, 1.76, 1.76]}, "guest_off_its_site_Å": 0.01, "largest_move_of_a_host_atom_Å": 0.21, "the_cell's_moment_μB": 0, "highest_filled_orbital": {"eV": -0.22, "percent_on_the_guest": 0}, "lowest_empty_orbital": {"eV": 4.58, "percent_on_the_guest": 2}}}}}, "structure": {"host": {"relaxed_in": "r²SCAN", "relaxed_by": "our DFT code", "cell": {"a": 3.235, "c": 5.212}, "sites": [["Zn", "2b", "1/3", "2/3", 0], ["O", "2b", "1/3", "2/3", 0.3796]], "starting_structure": "a measured one from the Crystallography Open Database"}, "defect_in_r²SCAN": {"supercell_vectors_Å": [[9.706, 0.0, 0.0], [4.853, 8.406, 0.0], [0.0, 0.0, 10.423]], "the_16_nearest_atoms_from_the_guest_by_charge_Å": {"+2": [["O", -1.46, -0.84, -0.58], ["O", 0.0, 0.0, 1.79], ["O", 1.47, -0.84, -0.58], ["O", 0.0, 1.69, -0.58], ["O", 0.0, -0.01, -3.21], ["Zn", -0.01, 1.93, 2.63], ["Zn", 1.67, -0.97, 2.63], ["Zn", -1.68, -0.97, 2.62], ["Zn", 1.63, -0.94, -2.68], ["Zn", 0.0, 1.87, -2.69], ["Zn", -1.63, -0.94, -2.68], ["Zn", -3.28, 0.04, 0.0], ["Zn", -1.61, -2.86, 0.01], ["Zn", -1.66, 2.84, 0.0], ["Zn", 1.63, -2.86, 0.0], ["Zn", 3.29, 0.04, 0.01]]}}}, "notes": {"on all the methods": ["Charges from +2 to 0 were calculated, in a supercell of 72 atoms whose images lie 9.7 Å apart. There, at one mean-value k-point, away from Γ, VASP relaxed 14 defect structures with PBEsol, and then, with r²SCAN, the best at each charge that the defect held. A relaxation stops, often at its first step in the second functional, once it is predicted to gain under 4 meV more in the first or 8 meV in the second (16 after its first step), and that gain is counted. One that runs out of steps may have up to 50 meV left. The size correction (after Kumagai and Oba) uses a static permittivity of 8.8 to 9.7 by axis. Of the structures in PBEsol, 4 began from random distortions, at a charge of +2. Where PBEsol left other forms near the best there, the lowest few were relaxed in r²SCAN too. That stage found no clearly lower state that is counted.", "No run was made at a negative charge, since the search stops where PBEsol shows no level of the defect's own for more electrons, so such a state isn't ruled out.", "Only the nearest neighbours are listed, so longer bonds may be left out.", "Every value leaves out spin–orbit coupling, which in r²SCAN narrows the host's gap by 0.02 eV (2%).", "The host was relaxed with its symmetry kept. On a coarser k-mesh that both codes took, VASP's gap with the supercell's PAW files differs from our DFT code's in HSE06 by −0.058 eV (−2.3%), and in DD-RSH-CAM by −0.083 eV (−2.1%). The conduction-band bottom is set by our DFT code's gap, so depths below it from VASP's cells would change by as much against VASP's own.", "DD-RSH-CAM's share of exact exchange comes from the electronic permittivity in r²SCAN, and wasn't made self-consistent. Fitted to the screening in the random-phase approximation on r²SCAN's bands, its inverse range is 1.40 Å⁻¹.", "The search can still miss a lower structure. In 91 settled defects of a random sample, twelve further random starting structures at each charge that they held lowered the least energy at some Fermi level by over 0.1 eV in 11, in r²SCAN's first supercell. The median of those falls was 0.4 eV (17% of the gap), and the largest 1.9 eV. Counting unstable charges too, 27 of 424 states fell by over 0.1 eV. This record's values include no such further random structures.", "To scale any error here, 0.1 eV is 3.9% of this crystal's gap in HSE06. The tests and other runs of ours that the methods' notes cite mostly used earlier builds of the programs."], "on r²SCAN": ["Aligned by the mean electrostatic potential, HSE06's valence-band top lies 0.92 eV below r²SCAN's, and its conduction-band bottom 0.40 eV above r²SCAN's, whose gap is 1.23 eV with the supercell's settings. Unless it is said below, a deep level stays put while those edges move, so its depth changes by that edge's shift.", "With r²SCAN, VASP also relaxed the states that are stable or nearly so in a larger supercell, of 140 atoms whose images lie 12.4 Å apart, and corrected them likewise. That changed their energies by −0.08 eV at +2. The results include those changes, while the structures are the first cell's. Any other charge takes the change of the nearest one that was repeated. Counting from the valence-band top, the first cell alone gave (+2/+1) shallow, about 0.13 eV from the conduction-band bottom by a hydrogen-like model; (+1/0) shallow, about 0.034 eV from the conduction-band bottom by a hydrogen-like model.", "The level (+2/+1) is shallow: no deeper state of its electron was found by a search that began in PBEsol, and a hydrogen-like model with a calculated band mass of 0.2 free-electron masses binds it by roughly 0.13 eV. The level (+1/0) is shallow: no deeper state of its electron was found by a search that began in PBEsol, and a hydrogen-like model with a calculated band mass of 0.2 free-electron masses binds it by roughly 0.034 eV.", "At a charge of +2, it has 4 O at 1.79 Å, where Zn had 4 O at 1.97 Å.", "O₂ is taken as no richer than at 1000 K and 1 bar, and all else is at 0 K. With the Fermi level less than 2.04 eV above the valence-band top its energy is below zero, so it would form until it had pushed the Fermi level back.", "HSE06 often makes so wide a gap too narrow, by a few tenths of an eV or, in the widest, by over 2 eV, so levels may lie further from one edge or both than is given, and one just inside the true gap may be missed. The edges' error also passes into the formation energies of charged states, and of those with a shallow or localised carrier.", "The chemical potentials rest on energies at 0 K in r²SCAN, by our DFT code, of the elements, the host and any competing phases, each relaxed within its symmetry and searched for lower magnetic states in small cells. Those phases were picked from lists of known and predicted crystals by earlier calculations and learned potentials' estimates, so one may have been missed. Unmeasured cells that seem to be only the host with a little of the guest weren't counted."], "on HSE06": ["Our DFT code then relaxed the perfect cell and two of the defect's structures in HSE06, on the same lattice. The perfect cell's atoms moved by up to 0.01 Å, which gained 0.00 eV, and the defect's structures were given the same moves beforehand. The valence-band top and the gap of 2.54 eV are HSE06's by our DFT code for the crystal's own cell, whose atoms were relaxed likewise, but on a k-mesh and with its symmetry kept. That hardly changed the gap.", "At each structure's end our DFT code searched for a lower electronic state, with the net spin free. The atoms were held in that search, so it can miss a state that is lower only once they have moved. For the states that count it found none more than 0.03 eV lower.", "With r²SCAN, VASP also relaxed the states that are stable or nearly so in a larger supercell, of 140 atoms whose images lie 12.4 Å apart, and corrected them likewise. That changed their energies by −0.08 eV at +2. HSE06 wasn't run in that cell, and its energies at those charges are given the same changes. Any other charge takes the change of the nearest one that was repeated.", "As the Fermi level rises through the gap, the defect's charge goes from +2 to +1, then 0. (+2/+1) is shallow: no deeper state of its electron was found, and a hydrogen-like model with a calculated band mass of 0.2 free-electron masses binds it by roughly 0.13 eV. (+1/0) is shallow: no deeper state of its electron was found, and a hydrogen-like model with a calculated band mass of 0.2 free-electron masses binds it by roughly 0.034 eV. No negative state was found to be stable in the gap.", "Counting from the valence-band top, the study from r²SCAN's energies, in the same gap, has (+2/+1) shallow, about 0.13 eV from the conduction-band bottom by a hydrogen-like model; (+1/0) shallow, about 0.034 eV from the conduction-band bottom by a hydrogen-like model.", "At a charge of +2, it has 4 O at 1.77 Å, where Zn had 4 O at 1.97 Å.", "In HSE06 some of the charge is in a band at a charge of +1, so that state is left out.", "The defect's own relaxation in HSE06 gained 0.01 eV at +2.", "These further numbers aren't settled. A state at a charge of +1 isn't counted, since some of the charge is in a band. If it is counted, then by HSE06's own states, at +2 and +1, (+2/+1) lies 0.00 eV inside the conduction band. The energy of so spread an electron depends on the cell. At its one k-point, the perfect crystal's lowest empty level lies 0.87 eV above the conduction-band bottom, and the electron gains up to 0.15 eV by exchange with itself.", "A shallow level's depth isn't the hybrid's own, since the model takes the mass and permittivity that the study in r²SCAN used. HSE06 often makes so wide a gap too narrow, by a few tenths of an eV or, in the widest, by over 2 eV, so levels may lie further from one edge or both than is given, and one just inside the true gap may be missed."], "on DD-RSH-CAM": ["Our DFT code then relaxed the perfect cell and two of the defect's structures in DD-RSH-CAM, on the same lattice. The perfect cell's atoms moved by up to 0.01 Å, which gained 0.01 eV, and the defect's structures were given the same moves beforehand. The valence-band top and the gap of 3.94 eV are DD-RSH-CAM's by our DFT code for the crystal's own cell, whose atoms were relaxed likewise, but on a k-mesh and with its symmetry kept. That hardly changed the gap. DD-RSH-CAM's share of exact exchange falls from 100% at short range to 23% at long range, which is the inverse of the crystal's electronic permittivity, and is half way between at 0.3 Å.", "At each structure's end our DFT code searched for a lower electronic state, with the net spin free. The atoms were held in that search, so it can miss a state that is lower only once they have moved. For the states that count it found none more than 0.03 eV lower.", "With r²SCAN, VASP also relaxed the states that are stable or nearly so in a larger supercell, of 140 atoms whose images lie 12.4 Å apart, and corrected them likewise. That changed their energies by −0.08 eV at +2. DD-RSH-CAM wasn't run in that cell, and its energies at those charges are given the same changes. Any other charge takes the change of the nearest one that was repeated.", "As the Fermi level rises through the gap, the defect's charge goes from +2 to +1, then 0. (+2/+1) is shallow: no deeper state of its electron was found, and a hydrogen-like model with a calculated band mass of 0.2 free-electron masses binds it by roughly 0.13 eV. (+1/0) is shallow: no deeper state of its electron was found, and a hydrogen-like model with a calculated band mass of 0.2 free-electron masses binds it by roughly 0.034 eV. No negative state was found to be stable in the gap.", "Counting from the valence-band top, the study from r²SCAN's energies, in HSE06's gap of 2.5 eV, has (+2/+1) shallow, about 0.13 eV from the conduction-band bottom by a hydrogen-like model; (+1/0) shallow, about 0.034 eV from the conduction-band bottom by a hydrogen-like model.", "At a charge of +2, it has 4 O at 1.76 Å, where Zn had 4 O at 1.97 Å.", "In DD-RSH-CAM some of the charge is in a band at a charge of +1, so that state is left out.", "The defect's own relaxation in DD-RSH-CAM gained 0.04 eV at +2.", "These further numbers aren't settled. A state at a charge of +1 isn't counted, since some of the charge is in a band. If it is counted, then by DD-RSH-CAM's own states, at +2 and +1, (+2/+1) lies 0.29 eV below the conduction-band bottom. The energy of so spread an electron depends on the cell. At its one k-point, the perfect crystal's lowest empty level lies 0.88 eV above the conduction-band bottom, and the electron gains up to 0.43 eV by exchange with itself.", "A shallow level's depth isn't the hybrid's own, since the model takes the mass and permittivity that the study in r²SCAN used. In our tests on oxides of Zn, Cd or main-group metals, DD-RSH-CAM's gap was usually wider than the measured one, in nine of them by 0.7 eV on average. So this gap may be too wide, and levels may lie nearer one edge or both than is given."]}, "run_times": ["HSE06 single point, with a search for lower states, in our DFT code (72 atoms): 217 s on 8 vCPUs (AMD EPYC).", "HSE06 relaxation, with a search for lower states, in our DFT code (72 atoms): 137 s on 8 vCPUs (AMD EPYC).", "HSE06 band edges of the host in our DFT code (4 atoms): 7 s on 16 vCPUs (AMD EPYC).", "HSE06 relaxation of the host's own cell in our DFT code (4 atoms): 24 s on 8 vCPUs (Intel Xeon).", "HSE06 band edges of the host in our DFT code (4 atoms): 31 s on 8 vCPUs (Intel Xeon).", "HSE06 relaxation, with a search for lower states, in our DFT code, 2 runs (72 atoms): 17 to 26 s each on one H200.", "DD-RSH-CAM single point, with a search for lower states, in our DFT code (72 atoms): 311 s on 8 vCPUs (AMD EPYC).", "DD-RSH-CAM relaxation, with a search for lower states, in our DFT code (72 atoms): 222 s on 8 vCPUs (AMD EPYC).", "DD-RSH-CAM band edges of the host in our DFT code (4 atoms): 9 s on 16 vCPUs (AMD EPYC).", "DD-RSH-CAM relaxation of the host's own cell in our DFT code (4 atoms): 46 s on 8 vCPUs (Intel Xeon).", "DD-RSH-CAM band edges of the host in our DFT code (4 atoms): 44 s on 8 vCPUs (Intel Xeon).", "DD-RSH-CAM relaxation, with a search for lower states, in our DFT code (72 atoms): 20 s on one H200.", "DD-RSH-CAM relaxation, with a search for lower states, in our DFT code (72 atoms): 27 s on one H100.", "HSE06 single point of a reference in our DFT code, 2 runs (2 atoms): 20 to 28 s each on 8 vCPUs (AMD EPYC).", "r²SCAN single point, with a search for lower states, in our DFT code, 2 runs (72 atoms): 30 to 53 s each on 8 vCPUs (AMD EPYC).", "r²SCAN single point of a reference in our DFT code, 2 runs (2 atoms): 4 to 6 s each on 8 vCPUs (AMD EPYC)."]}